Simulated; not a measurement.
{"formula": "BaSc2Bi2", "space_group": "I4/mmm", "property": "relaxed structure and formation energy", "method": {"name": "r²SCAN+rVV10", "program": "dft"}, "notes": ["A learned potential took the relaxation's first steps, and DFT finished it. No distortion of lower symmetry was looked for, except any that an order of spins or orbitals brings, so the crystal may be unstable against one.", "The values with spin–orbit coupling rest on a further run, with no atom moved and the spins started along c. All the others leave it out. In our tests on four compounds of Pb, formation energies lay 0.12 eV per atom below measured enthalpies on average without the coupling, and 0.03 below with it.", "The hull is built from a list of measured and predicted phases of these elements, in the same method. Most of those were relaxed by a learned potential and then loosely by DFT, which in a few left the potential's cell as it was.", "In our tests the cohesive energies of 22 transition metals missed by 0.4 eV per atom on average, and a compound carries its elements' errors in proportion.", "Without spin–orbit coupling, which lowers free atoms of Tl, Pb, Bi and Po, the cohesive energy is too high.", "The states at the Fermi level are averaged over about 0.1 eV.", "The formation energy is relative to bcc Ba, hcp Sc (ferromagnetic in r²SCAN+rVV10, unlike the real metal; the moments lower that metal by about 40 meV per Sc atom) and rhombohedral Bi.", "Our list of phases has no other structure of this formula, so none was compared.", "r²SCAN+rVV10 can give a metal moments that are too large, or that the real one lacks, and can choose the wrong order."], "values": {"formation_energy_eV_per_atom": -0.862, "energy_above_hull_meV_per_atom": 50, "cohesive_energy_eV_per_atom": 4.01, "band_gap_eV": 0.0, "states_at_fermi_level_per_eV_per_atom": 0.5, "unenhanced_sommerfeld_coefficient_mJ_per_K2_per_mol_of_atoms": 1.18, "density_g_per_cm3": 6.6, "volume_Å3_per_atom": 32.49, "magnetic_order": "ferromagnetic", "kind_of_order_is_decided_in_this_method": true, "net_moment_μB_per_formula_unit": 1.89, "formation_energy_with_spin_orbit_eV_per_atom": -0.839, "band_gap_with_spin_orbit_eV": 0.0, "states_at_fermi_level_with_spin_orbit_per_eV_per_atom": 0.5, "dimensions_of_bonding": 3, "is_polar": false, "nearest_neighbours_Å": {"Sc–Bi": 2.99, "Ba–Bi": 3.79}, "neighbours": {"Ba": "8 Bi at 3.79 Å [distorted cube]", "Sc": "4 Bi at 2.99 Å and 4 Sc at 3.31 Å", "Bi": "4 Sc at 2.99 Å, 1 Bi at 3.70 Å and 4 Ba at 3.79 Å"}, "lowest_mixture_of_other_formulas": [{"formula": "Sc5Bi3", "space_group": "Pnma", "share_of_atoms": 0.533, "formation_energy_eV_per_atom": -0.734, "structure_is_from": "the Materials Project"}, {"formula": "Ba3ScBi3", "space_group": "P2_1/c", "share_of_atoms": 0.467, "formation_energy_eV_per_atom": -1.113, "structure_is_by_analogy": true}], "energy_above_that_mixture_meV_per_atom": 50}, "structure": {"cell": {"a": 4.679, "c": 14.843}, "sites": [["Ba", "2a", 0, 0, 0], ["Sc", "4d", 0, 0.5, 0.25], ["Bi", "4e", 0, 0, 0.3753]], "relaxed_in": "r²SCAN+rVV10", "before_relaxation": {"source": "a calculated one from the Alexandria database", "space_group": "I4/mmm", "cell": {"a": 4.731, "c": 14.857}, "sites": [["Ba", "2a", 0, 0, 0], ["Sc", "4d", 0, 0.5, 0.25], ["Bi", "4e", 0, 0, 0.3758]]}}, "notes_on_the_results": {"on_the_method": {"known_error": "On compounds with a large volume per atom in our tests, it missed measured formation enthalpies by 0.06 eV per atom and volumes by 1.7% on average. Its competing phases and elements may have used any of our builds. Put on one zero, their energies agreed within 0.13 meV per atom in nine of ten, but about one magnetic run in fifty ended in another state."}}, "run_times": {"relaxation_and_ground_state": ["The learned potential PET-MAD, first guess at the structure, which DFT may not use (5 atoms): 18 s on 4 vCPUs (Intel Xeon).", "r²SCAN+rVV10 single point, 9 runs: from 6 s (5 atoms, 243 k-points, light settings) to 22 s (5 atoms, 576 k-points, spin-polarised) on 4 vCPUs (AMD EPYC), summing to 1.9 min.", "r²SCAN+rVV10 single point, 6 runs (spin-polarised): from 6 s (10 atoms, 128 k-points, light settings) to 20 s (20 atoms, 64 k-points, light settings) on 16 vCPUs (AMD EPYC), summing to 73 s.", "r²SCAN+rVV10 relaxation (5 atoms, 243 k-points, spin-polarised, 4 steps): 8 s on 16 vCPUs (AMD EPYC).", "r²SCAN+rVV10 single point (5 atoms, 243 k-points, spin-polarised, light settings): 43 s on 4 vCPUs (AMD EPYC).", "r²SCAN+rVV10 single point with band energies (5 atoms, 576 k-points, bands at 128 k-points, spin-polarised): 13 s on 16 vCPUs (AMD EPYC).", "r²SCAN+rVV10 single point with band energies (5 atoms, 576 k-points, bands at 4 k-points, spin-polarised): 15 s on 4 vCPUs (AMD EPYC).", "r²SCAN+rVV10 single point with density of states (5 atoms, 147 k-points, 1,176-point k-mesh for the density of states, spin-polarised): 8 s on 16 vCPUs (AMD EPYC).", "r²SCAN+rVV10+SOC single point with density of states (5 atoms, 147 k-points, 1,176-point k-mesh for the density of states): 12 s on 16 vCPUs (AMD EPYC).", "Together these used 43 vCPU-minutes."]}}